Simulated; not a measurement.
{"formula": "C24H30B2N2O2", "space_group": "P-1", "property": "band gap", "method": {"name": "HSE06, without phonons or spin–orbit coupling, but for the values that name the coupling", "program": "dft", "known_error": ""}, "notes": ["Coordinates of k are in the reciprocal axes of the conventional cell."], "values": {"band_gap_eV": 2.41, "gap_type": "direct", "valence_top_at": "zone-boundary point k = (0, 0.5, 0)", "conduction_bottom_at": "zone-boundary point k = (0, 0.5, 0)", "least_direct_gap_eV": 2.41, "band_gap_with_spin_orbit_eV": 2.41}, "structure": {"cell": {"a": 6.922, "b": 7.177, "c": 10.797, "alpha": 82.2, "beta": 79.11, "gamma": 69.62}, "sites": [["C", "2i", 0.0341, 0.2283, 0.0612], ["C", "2i", 0.0652, 0.1354, 0.4087], ["C", "2i", 0.14, 0.8148, 0.5301], ["C", "2i", 0.1646, 0.1853, 0.7328], ["C", "2i", 0.2084, 0.9469, 0.4403], ["C", "2i", 0.2145, 0.083, 0.1245], ["C", "2i", 0.2104, 0.2995, 0.6242], ["C", "2i", 0.37, 0.3722, 0.1488], ["C", "2i", 0.3244, 0.0272, 0.7755], ["C", "2i", 0.4466, 0.4805, 0.2314], ["C", "2i", 0.4269, 0.9002, 0.3844], ["C", "2i", 0.4146, 0.2552, 0.5654], ["H", "2i", 0.038, 0.8453, 0.99], ["H", "2i", 0.0868, 0.334, -0.0072], ["H", "2i", 0.0075, 0.2173, 0.783], ["H", "2i", 0.0889, 0.6842, 0.8691], ["H", "2i", 0.087, 0.4223, 0.5878], ["H", "2i", 0.1677, 0.9604, 0.178], ["H", "2i", 0.2357, 0.48, 0.1093], ["H", "2i", 0.2461, 0.669, 0.5551], ["H", "2i", 0.3253, 0.5409, 0.3106], ["H", "2i", 0.3452, 0.012, 0.0523], ["H", "2i", 0.2977, 0.9302, 0.8578], ["H", "2i", 0.4905, 0.6052, 0.1789], ["H", "2i", 0.488, 0.3252, 0.0652], ["H", "2i", 0.4527, 0.3386, 0.4787], ["H", "2i", 0.4159, 0.6192, 0.7288], ["B", "2i", 0.2932, 0.1909, 0.2177], ["O", "2i", 0.1264, 0.2682, 0.3269], ["N", "2i", 0.4765, 0.0153, 0.281]], "relaxed_in": "r²SCAN+rVV10", "starting_structure": "a measured one from the Crystallography Open Database"}, "ground_state": {"method": "r²SCAN+rVV10", "program": "dft", "energy_above_hull_meV_per_atom": 169, "band_gap_eV": 1.72, "magnetic_order": "none"}, "notes_on_the_results": {"notes": ["Spin–orbit coupling doesn't change the gap in r²SCAN on this structure, and so is taken not to change HSE06's.", "The remaining notes are on the crystal's structure and ground state.", "Its volume ends 8% smaller than in the measured structure from which it began. The calculation leaves out thermal and zero-point expansion."]}, "run_times": {"this_property": ["HSE06 single point with band energies (60 atoms, 24 k-points, bands at 4 k-points): 58 s on 32 vCPUs (Intel Xeon).", "r²SCAN single point, 2 runs (60 atoms): 5 s (24 k-points) and 41 s (90 k-points) on 16 vCPUs.", "r²SCAN single point with band energies, 2 runs (60 atoms, 24 k-points): 8 s (bands at 46 k-points) and 23 s (bands at 110 k-points) on 16 vCPUs (AMD EPYC).", "r²SCAN+SOC single point with band energies (60 atoms, 24 k-points, with a search for the band edges over many further k-points): 34 s on 16 vCPUs (AMD EPYC).", "Together these used 61 vCPU-minutes.", "Of these, the runs added for a study of the band edges with spin–orbit coupling (methods run: r²SCAN, r²SCAN+SOC) used 30 vCPU-minutes.", "A calculation may also rest on runs that weren't added for it."]}}